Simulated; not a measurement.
{"formula": "MgGa2O4", "space_group": "P4_122", "property": "point defect", "of": {"defect": "Mn on Mg's site"}, "method": {"name": "r²SCAN supercell at one k-point, searched from several starting structures in PBEsol, corrected for its size, and set against HSE06's band edges", "program": "VASP 6.6.1, with our DFT code for the band edges and the permittivity, and pydefect 0.10.1 for the correction", "known_error": "Twenty-nine levels of Ti to Cu, nearly all in tetrahedral semiconductors, were 0.2 eV from measured ones on average, but both in gaps of over 3.5 eV were 0.8 too high; formation energies were 0.5 eV off for Schottky and Frenkel pairs, nearly all in halides, and a like calculation of neutral oxygen vacancies was 0.8 eV off."}, "notes": ["Charges from +3 to −1 were calculated, in a supercell of 112 atoms whose images lie 11.7 Å apart. There, at one mean-value k-point, away from Γ, VASP relaxed 28 defect structures with PBEsol, and then, with r²SCAN, the best at each charge that the defect held. A relaxation stops, often at its first step in the second functional, once it is predicted to gain under 4 meV more in the first or 8 meV in the second, and that gain is counted. One that runs out of steps may have up to 50 meV left. The size correction (after Kumagai and Oba) uses a static permittivity of 9.5 to 9.6 by axis.", "Only the nearest neighbours are listed, so longer bonds may be left out.", "The remaining notes are on the crystal's structure and ground state.", "The gap in r²SCAN is typically 20 to 30% too narrow, by our tests."], "caution": "Some of these results are doubtful; see the notes after them.", "structure": {"cell": {"a": 5.849, "c": 8.264}, "sites": [["Mg", "4a", 0, 0.2448, 0], ["Ga", "4b", 0.5, 0.2427, 0], ["Ga", "4c", 0.2533, 0.2533, 0.375], ["O", "8d", 0.0106, 0.2579, 0.751], ["O", "8d", 0.258, 0.4865, 0.9899]], "relaxed_in": "r²SCAN", "starting_structure": "a calculated one from the Open Quantum Materials Database"}, "values": {"stable_charges": null, "transition_levels": null, "formation_energy_with_fermi_level_at_valence_band_top_eV": null, "formation_energy_with_fermi_level_in_mid_gap_eV": null}, "ground_state": {"method": "r²SCAN", "program": "our DFT code", "energy_above_hull_meV_per_atom": 0, "magnetic_order": "none"}, "notes_on_the_results": {"notes": ["The band edges are HSE06's, by our DFT code, 4.8 eV apart. Aligned by the mean electrostatic potential, HSE06's valence-band top lies 0.81 eV below r²SCAN's, and its conduction-band bottom 0.29 eV above r²SCAN's, whose gap is 3.66 eV with the supercell's settings. Unless it is said below, a deep level stays put while those edges move, so its depth changes by that edge's shift.", "The defect's levels aren't settled, since at a charge of +2 and −1 a run didn't finish or didn't settle.", "The study goes on without counting those runs of the defect, so none of the numbers below is settled. That leaves no calculated state at a charge of −1, though one there may be stable. It may lie far lower, so any formation energy below may be far too high, and any charge beyond those that were calculated is a guess. As the Fermi level rises through the gap, the defect's charge goes from +2 to +1, then 0. (+2/+1) lies 2.31 eV above the valence-band top and 2.45 eV below the conduction-band bottom. (+1/0) lies 3.29 eV above the valence-band top and 1.47 eV below the conduction-band bottom.", "At a charge of +2, with three unpaired electrons and 96% of the atoms' spin on one Mn, it has 6 O at 1.91 to 1.94 Å, where Mg had 6 O at 2.04 to 2.07 Å. At a charge of +1, with four unpaired electrons and 94% of the atoms' spin on one Mn, it has 6 O at 1.92 to 2.09 Å, where Mg had 6 O at 2.04 to 2.07 Å. At a charge of 0, with five unpaired electrons and 94% of the atoms' spin on one Mn, it has 6 O at 2.10 to 2.15 Å, where Mg had 6 O at 2.04 to 2.07 Å.", "Formation energy, not settled: −0.55 eV with the Fermi level in mid-gap (−5.24 eV at the valence-band top and 0.36 eV at the conduction-band bottom), under the conditions of growth that favour the defect most, with chemical potentials, counted from the elements at 0 K, of −1.71 eV for Mn and −3.95 eV for Mg, in equilibrium with solid MnGa₂O₄ (structure by analogy). Where the energy is below zero, the defect would form until it had moved the Fermi level.", "At a charge of +2 the defect can capture an electron from the conduction-band bottom, which frees 2.45 eV. Its luminescence isn't settled, since its levels aren't, so these numbers are only for information. The atoms then move, by 1.5 amu^½ Å in mass-weighted distance, and give 1.21 eV to phonons, so the emission peaks at 1.24 eV. Of that relaxation, 0.30 eV is the correction for the cell's size, mostly for the ions' polarisation beyond it. The motion and its forces are only those within the cell. By the forces that set off that motion, the phonons' mean energy is 75 meV, and so the Huang–Rhys factor is 16. That makes the band 0.71 eV wide at half its height in the cold, and 0.75 eV at 300 K. The two states' parabolas cross 0.32 eV up, which is the classical barrier to capture without light. Any error in HSE06's gap passes into these energies.", "At a charge of +3, +2 and −1 at least one starting structure didn't settle, or rearranged the whole cell, and is left out. Where Mn has a partly filled d or f shell, its levels are less sure, since r²SCAN misplaces such a shell."]}, "run_times": {"this_property": ["Our DFT code, r²SCAN single point (28 atoms, 36 k-points): 18 s on 4 vCPUs (AMD EPYC).", "Our DFT code, HSE06 single point (28 atoms, 32 k-points): 75 s on 16 vCPUs (AMD EPYC).", "Our DFT code, r²SCAN single point with band energies (28 atoms, 64 k-points, bands at 4 k-points): 19 s on 4 vCPUs (Intel Xeon).", "Our DFT code, r²SCAN DFPT Γ-point phonons, permittivity and Born charges with their ground state (28 atoms, 36 k-points, further k-points of its own for the field's response): 76 s on 16 vCPUs (AMD EPYC).", "pydefect, finite-size charge corrections, 28 runs: 2 to 3 s each on 4 vCPUs (AMD EPYC), summing to 69 s.", "Its runs, timed or not, include those on the perfect crystal, and any on an element, but not those behind its hull of competing phases."]}}